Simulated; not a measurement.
{"formula": "Y2AgAu", "space_group": "Fm-3m", "property": "plasma frequency and Fermi velocity", "method": {"name": "r²SCAN", "program": "The DFT code and BoltzTraP2 26.3.1", "known_error": "In our tests on 28 metals, its plasma frequencies missed the measured ones by 13% in the median and were mostly too high, most of all in the magnets Fe and FeSn, at 1.7 and 2.6 times the measured."}, "notes": ["BoltzTraP2 interpolated the bands from 511 irreducible k-points. The sums over the Fermi surface are at 300 K, without spin–orbit coupling. The plasma frequency is Drude's, unscreened. All electrons are taken to have one mean free path λ, which isn't calculated. Correlations that make electrons heavier are left out."], "values": {"plasma_frequency_eV": 4.49, "rms_fermi_velocity_1e5_m_per_s": 5.86, "resistivity_times_mean_free_path_1e-16_ohm_m2": 14.7}, "structure": {"cell": {"a": 7.201}, "sites": [["Y", "8c", 0.25, 0.25, 0.25], ["Ag", "4a", 0, 0, 0], ["Au", "4b", 0.5, 0.5, 0.5]], "relaxed_in": "r²SCAN", "starting_structure": "a calculated one from the Alexandria database"}, "ground_state": {"method": "r²SCAN", "program": "dft", "energy_above_hull_meV_per_atom": 13, "magnetic_order": "none"}, "notes_on_the_results": {"notes": ["On their own k-mesh, these sums have 0.53 states per eV and atom at the Fermi level."]}, "run_times": {"this_property": ["r²SCAN single point with band energies, 7 runs (4 atoms, 8×8×8 k-mesh): from 5 s (bands at 35 k-points) to 12 s (bands at 511 k-points) on 4 vCPUs (AMD EPYC), summing to 73 s.", "BoltzTraP2, band interpolation and Boltzmann transport, 4 runs (4 atoms, 4 bands): from 6 s (84 irreducible k-points) to 9 s (511 irreducible k-points) on 4 vCPUs (AMD EPYC), summing to 29 s.", "Together these used 6.8 vCPU-minutes."]}}